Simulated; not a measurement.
{"formula": "V3Se4", "space_group": "C2/m", "property": "lattice thermal conductivity", "of": {"temperature_K": 300}, "method": {"name": "the phonons' Boltzmann equation with three-phonon, four-phonon and isotope scattering but none by electrons or spins, and wave-like tunnelling between branches, on forces from r²SCAN", "program": "The DFT code, phono3py 4.13 and FourPhonon 1.3, with our own scripts for the force constants", "known_error": "In our test on six metals, against the lattice's part in published calculations that have the electrons' scattering, three came within 15% and three were about 2 to 4 times too high, and four carbides and nitrides that we checked for their high values were 4 to 9 times too high."}, "notes": ["The conductivity is a mean over directions, for the perfect lattice as it is at 0 K, whether or not that survives to this temperature.", "The force constants were fitted to the forces in 100 randomly displaced supercells, without the long-range forces of Born charges, which need a gap.", "In r²SCAN the crystal has no gap, or one of under 0.1 eV. Heat that electrons carry, which is most of a good metal's, is left out, and so is their scattering of phonons. In our test, InAs, InSb and black phosphorus, whose calculated gaps are under 0.1 eV, came within 13% of their measured conductivities. Cu, TiC and θ-TaN came within 15% of the lattice's part in published calculations that have that scattering, but W was 4 times as high. Al was about 2 to 3.5 times as high as published even without it.", "The strongest bonds set the cubic forces' share, which says little of a loosely held atom.", "The carriers' medians are weighted by the heat that each mode carries, and that of the free path needn't be the product of the other two. These medians follow whichever modes still carry the heat, so more scattering can raise them.", "Branches are counted from the lowest at each wavevector.", "The phonons' mesh has 1,530 wavevectors, and a listed mode's share of the heat is that of all its equivalent wavevectors together. The modes nearest Γ also stand for the longer waves that the mesh misses, so their shares, and those of the lowest frequencies, depend on the mesh.", "Tunnelling between branches is in the conductivity, and is left out of the shares of the heat and of the medians. Tunnelling isn't calculated again for any figure in grains, with one isotope or without four-phonon scattering.", "The grains' walls are taken to scatter every phonon.", "The heat capacity and the diffusivity too are the vibrations' alone.", "The supercells' electrons are smeared by 0.2 eV, which weakens any anomaly that comes from the Fermi surface.", "Wavevectors q are in the reciprocal axes of the conventional cell.", "The remaining notes are on the crystal's structure and ground state.", "r²SCAN can give a metal moments that are too large, or that the real one lacks, and can choose the wrong order.", "r²SCAN's large moments on V made several metals' volumes over 5% too large in our tests."], "caution": "The crystal's structure or ground state is in some doubt; see the notes after the results.", "structure": {"cell": {"a": 13.31, "b": 3.6, "c": 6.352, "beta": 116.9}, "sites": [["V", "2a", 0, 0, 0], ["V", "4i", 0.2569, 0, 0.2913], ["Se", "4i", 0.1147, 0, 0.448], ["Se", "4i", 0.3647, 0, 0.0259]], "relaxed_in": "r²SCAN", "starting_structure": "a measured one from the Crystallography Open Database"}, "values": {"conductivity_W_per_m_K": 7.5, "conductivity_by_axis_W_per_m_K": {"a": 6.5, "b": 8.5, "c": 6.5}, "principal_conductivities_W_per_m_K": [5.9, 8.0, 8.5], "isotopically_pure_conductivity_W_per_m_K": 7.7, "conductivity_in_100_nm_grains_W_per_m_K": 5.0, "lattice_thermal_diffusivity_mm2_per_s": 3.7, "isochoric_heat_capacity_MJ_per_m3_K": 2.0, "heat_carriers": {"median_free_path_nm": 36, "median_speed_km_per_s": 2.6, "median_lifetime_ps": 13, "percent_of_heat_capacity_that_carries_half_the_heat": 2.1}, "frequency_below_which_heat_is_carried_cm-1": {"50%": 67, "90%": 148}, "percent_of_heat_by_frequency_cm-1": {"0 to 20": 3, "20 to 40": 22, "40 to 60": 17, "60 to 80": 20, "80 to 100": 13, "100 to 120": 7, "120 to 140": 5, "140 to 160": 4, "160 to 180": 3, "over 180": 5}, "percent_of_heat_by_branch": {"1": 29, "2": 23, "3": 26, "4": 2, "5": 3, "6": 3, "7 to 21": 13}, "modes_that_carry_the_most_heat": [{"branch": 3, "at": "q = (0, 1/17, 0)", "equivalent_wavevectors": 2, "frequency_cm-1": 25, "speed_km_per_s": 4.6, "lifetime_ps": 140, "percent_of_heat": 2.8}, {"branch": 3, "at": "q = (1/5, 0, 0)", "equivalent_wavevectors": 2, "frequency_cm-1": 27, "speed_km_per_s": 4.9, "lifetime_ps": 80, "percent_of_heat": 1.8}, {"branch": 1, "at": "q = (1/5, 1/17, 0)", "equivalent_wavevectors": 4, "frequency_cm-1": 20, "speed_km_per_s": 2.6, "lifetime_ps": 140, "percent_of_heat": 1.6}, {"branch": 3, "at": "q = (0, 0, 1/9)", "equivalent_wavevectors": 2, "frequency_cm-1": 33, "speed_km_per_s": 5.1, "lifetime_ps": 45, "percent_of_heat": 1.2}, {"branch": 3, "at": "q = (1/5, 1/17, −1/9)", "equivalent_wavevectors": 4, "frequency_cm-1": 39, "speed_km_per_s": 4.5, "lifetime_ps": 34, "percent_of_heat": 1.2}, {"branch": 1, "at": "q = (0, 1/17, 1/9)", "equivalent_wavevectors": 4, "frequency_cm-1": 24, "speed_km_per_s": 2.9, "lifetime_ps": 76, "percent_of_heat": 1.1}, {"branch": 1, "at": "q = (1/5, 0, −1/9)", "equivalent_wavevectors": 2, "frequency_cm-1": 17, "speed_km_per_s": 2.8, "lifetime_ps": 110, "percent_of_heat": 0.9}, {"branch": 3, "at": "q = (1/5, 1/17, 0)", "equivalent_wavevectors": 4, "frequency_cm-1": 40, "speed_km_per_s": 4.9, "lifetime_ps": 22, "percent_of_heat": 0.9}], "heat_capacity_weighted_anharmonic_linewidth_percent_of_frequency": 0.83, "cubic_forces_at_classical_thermal_displacements_percent_of_harmonic": 17, "four_phonon_percent_of_heat_carrying_phonons_scattering": 4, "tunnelling_percent_of_conductivity": 2}, "ground_state": {"method": "r²SCAN", "program": "dft", "energy_above_hull_meV_per_atom": 0, "magnetic_order": "antiferromagnetic"}, "notes_on_the_results": {"notes": ["The direction of the lowest principal value lies 31° from c.", "The forces are those of its antiferromagnetic order at 0 K. Its spins then have less symmetry than the crystal, so the fit averages the force constants over their domains, and misses the harmonic forces by 5.9%. Heat that the spins carry is left out, and so is their scattering of phonons.", "The conductivity would be 5% higher without four-phonon scattering, and unchanged in the relaxation-time approximation.", "Our own correction for the longest sound waves, which phono3py's mesh samples poorly, gives 8% of the conductivity.", "A separate calculation of its harmonic spectrum, by frozen waves, found no imaginary mode at its own wavevectors.", "The remaining notes are on the crystal's structure and ground state.", "Its volume ends 6% larger than in the measured structure from which it began, which is beyond the usual error.", "In its magnetic order, a distortion strains the crystal by up to 1.1% and shifts atoms by up to 0.04 Å, which is averaged out in the structure that is given.", "The ground state's bands, in r²SCAN, touch or overlap only slightly, and that functional can close a real gap."]}, "run_times": {"this_property": ["Drawing of randomly displaced supercells: 1 s on 4 vCPUs (Intel Xeon).", "r²SCAN single point, 104 runs (spin-polarised): from 2.4 min (42 atoms, 24 k-points) to 36 min (70 atoms, 36 k-points) on 16 vCPUs, summing to 14 h.", "phono3py and FourPhonon, phonon Boltzmann transport with three-phonon scattering and randomly sampled four-phonon processes, after a fit of force constants to given forces (7 atoms, 1,530 three-phonon q-points): 6.7 min on 16 vCPUs (AMD EPYC).", "Together these used 223 vCPU-hours."]}}